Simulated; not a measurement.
{"material": "amorphous SiO₂/largely crystalline HfO₂ with an oxide layer of 75% Pb and 25% Ta", "family": "dipole layers between amorphous silica and largely crystalline hafnia", "design": {"dopant": "Pb", "codopant": "Ta", "share": 25}, "added_cations_1e14_per_cm2": {"Pb": 5.44, "Ta": 1.81}, "method": "Learned potentials made this structure. NEP89 quenched the two films, and PET-MAD relaxed them, and then, with every mass set to 25 u, melted the middle of the stack at 5000 K, held it at 3200 K for 4.5 ps, cooled it to 1400 K in 9 ps and then to 100 K, and relaxed it. r²SCAN at 500 eV (PAW, Γ point, dipole correction) then relaxed it for up to 12 steps, towards 0.12 eV/Å. Atoms tagged 0 stayed where the potentials put them, and those tagged 2 moved as one body. The undoped stacks' and crystalline oxides' values were calculated beforehand in the DFT code, with the same PAW files. A threshold shift is the vacuum step of a blank, which is the same stack with a layer of HfO₂, less this stack's.", "check_against_measurements": "This method missed its check: for six elements, differences between mean shifts were 0.32 V off, where 0.25 was allowed and predicting no change gives 0.44. That supports a large change's direction, and not its size. The other quantities are unchecked. No measured shift was compared for Pb.", "limits": "There is no silicon channel, gate metal or fixed charge, and the layer was put at the interface by hand. The potentials have no explicit long-range electrostatics. PET-MAD's energies favour large dipoles more than r²SCAN's do, so it probably exaggerates differences between layers. The slab's free faces can set its gap. The melt's height is fixed by an assumed volume for each oxide, which the added thickness mostly repeats.", "note": "This is one small glass. Its step scatters from glass to glass by 0.6 to 1.2 V, depending on the layer, so only the mean of many is a prediction. A state's shares are as the DFT code divides it among the atoms, and another division would give other shares.", "zero_of_the_shifts": "The blank only adds HfO₂ to HfO₂, which should shift nothing, yet its vacuum step lies 0.26 ± 0.05 V from that of the stack with no layer, for an unknown cause. So the zero of these shifts is unsure by about that much, and those from the blank were mostly more negative than the measured ones.", "threshold_shift_of_all_cells_V": {"mean": -0.718, "standard_error": 0.073, "cells": 128, "mean_from_the_stack_with_no_layer": -0.453}, "r2SCAN": {"vacuum_step_hafnia_less_silica_eV": -1.198, "slab_gap_eV": 3.697, "highest_filled_state_shares": {"Si": 0.0, "O": 0.72, "Hf": 0.04, "Pb": 0.23, "Ta": 0.01}, "lowest_empty_state_shares": {"Si": 0.01, "O": 0.43, "Hf": 0.06, "Pb": 0.47, "Ta": 0.03}, "threshold_shift_V": -0.777, "largest_force_left_eV_per_angstrom": 0.109, "dopants": {"Pb": {"effective_coordination_number": 4.37, "oxygen_bond_angstrom": 2.421, "share_of_its_oxygens_on_Si": 0.36, "share_of_its_oxygens_on_Hf": 0.64}, "Ta": {"effective_coordination_number": 5.62, "oxygen_bond_angstrom": 1.975, "share_of_its_oxygens_on_Si": 0.17, "share_of_its_oxygens_on_Hf": 0.67}}, "Si_O_Si_bridges": 44, "oxygens_on_one_Si": 8, "O_O_bonds": 0}, "structure_from_the_learned_potentials": {"cell_angstrom": [10.5, 10.5, 30.0], "elements": "Si Si O O O Si O Si Si O O Si O O Si O O O O O O Si O O Si Si Si Si O O O Si O O O O Si O Si O O O O O Si O O O Si O O Si O Si O O Si O O O Si O Si O O O O O Si O Si O O O O Hf O Hf O Hf O O Hf O Hf Hf O O Hf O O O Hf O Hf O Hf O O O Hf O Hf O Hf Hf O Hf O O O O O O O O O O O O Hf O O O O Hf Hf O O Hf O O O Hf Hf Hf O Hf O O Hf O O O Pb O O Ta Ta Pb O O O Pb Pb O O O Pb O O O Pb", "tags": "0110110001000111101101101011110110011101111111001001001110100000110001002121111122221222211212122111112211122121112121212212121212222122211122111111111111111111111", "positions_angstrom": [[5.265, 9.789, 6.404], [7.603, 5.733, 9.47], [3.084, 4.307, 12.541], [4.364, 3.748, 6.808], [8.697, 5.256, 10.59], [1.487, 1.064, 14.431], [2.082, 4.79, 7.459], [4.171, 7.804, 8.417], [0.012, 1.104, 7.13], [3.61, 9.521, 12.07], [4.382, 6.175, 8.136], [0.307, 8.926, 6.139], [2.952, 1.602, 7.613], [8.584, 1.498, 12.82], [8.656, 9.494, 10.992], [6.228, 4.56, 15.805], [7.676, 7.02, 12.942], [5.263, 8.869, 7.781], [9.802, 2.928, 11.049], [8.75, 0.5, 10.409], [6.665, 4.502, 8.929], [3.798, 7.985, 11.56], [1.806, 2.938, 9.341], [0.81, 10.486, 6.242], [8.574, 1.892, 11.237], [8.231, 9.89, 6.376], [1.943, 5.491, 12.376], [6.736, 7.498, 11.755], [7.944, 10.159, 14.688], [5.521, 3.562, 13.454], [0.596, 0.721, 8.628], [5.839, 3.168, 15.037], [10.422, 0.46, 14.536], [3.448, 6.298, 5.768], [4.139, 8.991, 5.477], [7.13, 9.053, 11.327], [3.051, 0.536, 11.82], [7.206, 2.546, 10.693], [2.056, 1.378, 8.946], [2.64, 6.926, 11.958], [9.307, 8.4, 9.971], [1.846, 0.658, 12.88], [6.667, 6.72, 10.328], [6.997, 2.082, 15.274], [10.086, 4.432, 10.514], [4.066, 1.767, 12.147], [1.498, 8.148, 5.348], [10.365, 4.466, 8.935], [9.073, 0.169, 13.659], [6.758, 9.815, 5.717], [2.825, 8.132, 7.558], [6.06, 3.301, 9.835], [8.307, 6.558, 8.228], [2.994, 7.885, 5.951], [3.96, 8.061, 9.965], [2.67, 0.611, 10.229], [4.408, 3.366, 12.3], [8.932, 0.849, 6.767], [9.424, 9.564, 12.461], [9.318, 9.075, 5.45], [3.603, 5.219, 7.028], [0.397, 2.699, 7.02], [4.455, 2.186, 7.415], [5.073, 0.924, 6.578], [5.003, 3.896, 10.892], [0.837, 5.126, 11.239], [5.297, 2.321, 8.814], [10.45, 8.149, 7.557], [1.056, 3.74, 8.129], [5.175, 7.489, 12.257], [9.045, 8.014, 8.387], [8.076, 9.159, 7.809], [1.948, 5.776, 24.592], [0.625, 4.336, 16.481], [8.943, 5.776, 24.589], [8.848, 8.922, 18.953], [10.242, 7.29, 18.621], [3.659, 5.92, 20.58], [1.349, 6.926, 16.446], [6.936, 0.725, 20.57], [8.937, 2.966, 24.648], [1.942, 0.525, 24.598], [0.194, 1.817, 24.226], [0.198, 0.564, 22.643], [1.834, 3.41, 19.281], [8.95, 9.655, 23.129], [8.948, 0.527, 24.6], [0.194, 3.29, 22.84], [3.696, 7.066, 24.225], [5.405, 2.16, 17.784], [8.694, 9.544, 17.108], [5.445, 8.216, 24.652], [7.121, 6.208, 20.424], [5.441, 0.525, 24.585], [7.159, 5.962, 16.877], [7.203, 0.558, 22.642], [1.946, 4.403, 23.121], [8.91, 4.756, 20.752], [2.211, 1.824, 20.45], [5.125, 1.86, 20.568], [8.935, 3.462, 18.933], [5.432, 9.863, 21.01], [8.941, 4.401, 23.123], [7.181, 5.812, 22.642], [0.065, 6.201, 20.5], [3.691, 0.414, 20.505], [0.336, 4.871, 18.925], [5.438, 4.405, 23.125], [1.948, 2.968, 24.649], [5.466, 10.414, 16.42], [1.946, 8.218, 24.651], [1.986, 9.842, 21.022], [3.63, 0.097, 18.508], [7.42, 2.538, 19.84], [7.2, 8.536, 22.84], [0.208, 9.87, 18.992], [5.441, 5.774, 24.603], [8.892, 10.295, 20.808], [3.683, 0.556, 22.637], [1.895, 4.601, 21.03], [5.446, 9.647, 23.122], [5.438, 2.966, 24.649], [2.014, 7.026, 20.134], [3.696, 8.532, 22.832], [10.477, 2.356, 19.578], [3.69, 1.816, 24.218], [5.493, 3.421, 19.321], [3.692, 3.28, 22.824], [5.498, 4.647, 21.053], [7.195, 7.065, 24.227], [0.198, 8.536, 22.83], [0.2, 5.813, 22.638], [7.188, 3.286, 22.83], [0.408, 0.594, 20.507], [0.198, 7.069, 24.22], [1.947, 9.654, 23.123], [3.7, 5.809, 22.641], [7.481, 0.597, 16.734], [2.541, 0.48, 15.555], [7.432, 7.357, 18.611], [7.191, 1.819, 24.221], [8.95, 8.216, 24.652], [5.268, 7.08, 20.311], [8.878, 7.37, 20.741], [5.401, 8.605, 18.21], [1.156, 5.613, 13.761], [1.301, 2.642, 14.601], [10.423, 5.988, 17.116], [3.886, 1.265, 16.886], [5.84, 8.99, 14.585], [6.722, 4.958, 18.763], [7.07, 10.275, 18.812], [8.976, 6.592, 15.921], [9.758, 7.299, 13.878], [9.499, 3.155, 15.351], [4.386, 2.513, 15.444], [6.062, 7.495, 16.218], [8.768, 4.723, 17.392], [1.866, 8.486, 18.241], [3.684, 4.484, 19.107], [2.617, 2.464, 17.655], [8.73, 2.048, 17.4], [2.525, 4.462, 15.352]]}, "structure_after_r2SCAN": {"cell_angstrom": [10.5, 10.5, 30.0], "elements": "Si Si O O O Si O Si Si O O Si O O Si O O O O O O Si O O Si Si Si Si O O O Si O O O O Si O Si O O O O O Si O O O Si O O Si O Si O O Si O O O Si O Si O O O O O Si O Si O O O O Hf O Hf O Hf O O Hf O Hf Hf O O Hf O O O Hf O Hf O Hf O O O Hf O Hf O Hf Hf O Hf O O O O O O O O O O O O Hf O O O O Hf Hf O O Hf O O O Hf Hf Hf O Hf O O Hf O O O Pb O O Ta Ta Pb O O O Pb Pb O O O Pb O O O Pb", "tags": "0110110001000111101101101011110110011101111111001001001110100000110001002121111122221222211212122111112211122121112121212212121212222122211122111111111111111111111", "positions_angstrom": [[5.265, 9.789, 6.404], [7.563, 5.756, 9.456], [2.938, 4.371, 12.496], [4.364, 3.748, 6.808], [8.642, 5.284, 10.579], [1.211, 1.141, 14.346], [2.082, 4.79, 7.459], [4.171, 7.804, 8.417], [0.012, 1.104, 7.13], [3.473, 9.556, 12.097], [4.382, 6.175, 8.136], [0.307, 8.926, 6.139], [2.952, 1.602, 7.613], [8.444, 1.561, 12.787], [8.545, 9.521, 10.952], [5.74, 4.636, 15.798], [7.587, 7.041, 12.845], [5.263, 8.869, 7.781], [9.732, 2.94, 11.007], [8.669, 0.53, 10.382], [6.665, 4.502, 8.929], [3.694, 8.036, 11.537], [1.809, 2.938, 9.338], [0.81, 10.486, 6.242], [8.491, 1.924, 11.205], [8.231, 9.89, 6.376], [1.821, 5.566, 12.358], [6.633, 7.534, 11.683], [7.658, 10.288, 14.623], [5.335, 3.649, 13.401], [0.596, 0.721, 8.628], [5.475, 3.247, 14.992], [10.192, 0.472, 14.504], [3.448, 6.298, 5.768], [4.139, 8.991, 5.477], [7.006, 9.082, 11.223], [2.912, 0.574, 11.826], [7.122, 2.59, 10.708], [2.056, 1.378, 8.946], [2.526, 6.99, 11.923], [9.26, 8.425, 9.974], [1.643, 0.729, 12.809], [6.579, 6.74, 10.263], [6.649, 2.185, 15.238], [10.02, 4.45, 10.496], [3.905, 1.821, 12.148], [1.498, 8.148, 5.348], [10.365, 4.466, 8.935], [8.839, 0.219, 13.631], [6.758, 9.815, 5.717], [2.825, 8.132, 7.558], [5.998, 3.338, 9.835], [8.307, 6.558, 8.228], [2.994, 7.885, 5.951], [3.9, 8.115, 9.947], [2.643, 0.596, 10.22], [4.242, 3.424, 12.245], [8.932, 0.849, 6.767], [9.222, 9.595, 12.463], [9.318, 9.075, 5.45], [3.603, 5.219, 7.028], [0.397, 2.699, 7.02], [4.455, 2.186, 7.415], [5.073, 0.924, 6.578], [4.884, 3.918, 10.84], [0.736, 5.18, 11.225], [5.297, 2.321, 8.814], [10.45, 8.149, 7.557], [1.056, 3.74, 8.129], [5.078, 7.527, 12.209], [9.045, 8.014, 8.387], [8.076, 9.159, 7.809], [1.331, 5.932, 24.476], [0.298, 4.388, 16.574], [8.327, 5.932, 24.473], [8.278, 9.018, 18.898], [9.694, 7.396, 18.519], [3.067, 6.037, 20.451], [0.83, 7.041, 16.354], [6.341, 0.821, 20.453], [8.32, 3.122, 24.532], [1.326, 0.681, 24.482], [-0.422, 1.973, 24.11], [-0.418, 0.72, 22.527], [1.256, 3.535, 19.098], [8.333, 9.81, 23.013], [8.332, 0.683, 24.484], [-0.423, 3.446, 22.724], [3.079, 7.221, 24.108], [4.983, 2.253, 17.69], [8.176, 9.565, 17.029], [4.828, 8.371, 24.536], [6.551, 6.305, 20.315], [4.824, 0.681, 24.469], [6.724, 6.071, 16.76], [6.587, 0.714, 22.526], [1.33, 4.559, 23.005], [8.313, 4.892, 20.69], [1.636, 1.942, 20.237], [4.527, 1.973, 20.426], [8.325, 3.599, 18.856], [4.823, 9.984, 20.901], [8.324, 4.557, 23.007], [6.565, 5.968, 22.526], [-0.507, 6.335, 20.411], [3.098, 0.531, 20.392], [-0.286, 4.999, 18.872], [4.822, 4.561, 23.009], [1.331, 3.123, 24.533], [5.056, 10.493, 16.308], [1.329, 8.374, 24.534], [1.376, 9.995, 20.908], [3.177, 0.162, 18.396], [6.849, 2.636, 19.793], [6.583, 8.692, 22.724], [-0.399, 10.025, 18.898], [4.824, 5.929, 24.487], [8.296, 10.404, 20.729], [3.067, 0.712, 22.521], [1.314, 4.709, 20.891], [4.83, 9.803, 23.005], [4.821, 3.122, 24.533], [1.438, 7.163, 20.026], [3.08, 8.688, 22.716], [9.892, 2.531, 19.519], [3.074, 1.972, 24.102], [4.936, 3.536, 19.219], [3.076, 3.436, 22.708], [4.906, 4.766, 20.93], [6.578, 7.221, 24.11], [-0.418, 8.692, 22.714], [-0.417, 5.969, 22.521], [6.571, 3.442, 22.714], [-0.196, 0.756, 20.401], [-0.418, 7.225, 24.104], [1.33, 9.809, 23.007], [3.083, 5.965, 22.525], [7.042, 0.667, 16.658], [2.222, 0.517, 15.472], [6.882, 7.41, 18.485], [6.574, 1.975, 24.104], [8.334, 8.371, 24.536], [4.688, 7.168, 20.14], [8.285, 7.5, 20.629], [4.856, 8.668, 18.025], [1.019, 5.716, 13.731], [1.0, 2.715, 14.533], [9.952, 6.065, 17.061], [3.486, 1.352, 16.801], [5.538, 9.113, 14.449], [6.306, 4.979, 18.672], [6.523, 10.33, 18.718], [8.553, 6.668, 15.816], [9.595, 7.38, 13.872], [9.158, 3.173, 15.393], [4.013, 2.565, 15.313], [5.622, 7.56, 16.03], [8.304, 4.742, 17.186], [1.275, 8.685, 18.11], [3.12, 4.602, 18.975], [2.188, 2.531, 17.547], [8.261, 2.088, 17.412], [2.196, 4.506, 15.374]]}, "run_times": ["melt and quench of 2 cells with the learned potential PET-MAD, 64 runs (163 atoms): 2,686 to 6,185 s each on 4 vCPUs (AMD EPYC).", "r²SCAN relaxation, 128 runs (163 atoms): 104 to 767 s each on 16 vCPUs (AMD EPYC, Intel Xeon).", "HSE06 single point, 4 runs (163 atoms): 394 to 766 s each on 16 vCPUs (AMD EPYC, Intel Xeon)."]}